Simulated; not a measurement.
{"formula": "Ag4ZnGa", "space_group": "Pnma", "property": "relaxed structure and formation energy", "method": {"name": "r²SCAN", "program": "dft", "known_error": "On alloys and other crystals with few anions or none in our tests, it missed measured formation enthalpies by 0.05 eV per atom and volumes by 1.5% on average. Its competing phases and elements may have used any of our builds. Put on one zero, their energies agreed within 0.13 meV per atom in nine of ten, but about one magnetic run in fifty ended in another state."}, "notes": ["A learned potential took the relaxation's first steps, and DFT finished it. No distortion of lower symmetry was looked for, except any that an order of spins or orbitals brings, so the crystal may be unstable against one.", "The hull is built from a list of measured and predicted phases of these elements, in the same method. Most of those were relaxed by a learned potential and then loosely by DFT, which in a few left the potential's cell as it was.", "In our tests the cohesive energies of 22 transition metals missed by 0.4 eV per atom on average, and a compound carries its elements' errors in proportion.", "The states at the Fermi level are averaged over about 0.1 eV.", "A label such as Ag1 counts that element's sites, in the structure's order.", "The formation energy is relative to fcc Ag, hcp Zn and α-Ga.", "Our list of phases has no other structure of this formula, so none was compared."], "values": {"formation_energy_eV_per_atom": -0.036, "energy_above_hull_meV_per_atom": 0, "cohesive_energy_eV_per_atom": 2.67, "band_gap_eV": 0.0, "states_at_fermi_level_per_eV_per_atom": 0.22, "unenhanced_sommerfeld_coefficient_mJ_per_K2_per_mol_of_atoms": 0.52, "density_g_per_cm3": 9.55, "volume_Å3_per_atom": 16.42, "magnetic_order": "none", "dimensions_of_bonding": 3, "is_polar": false, "nearest_neighbours_Å": {"Ag–Ga": 2.64, "Ag–Zn": 2.67}, "neighbours": {"Ag1": "1 Ga at 2.64 Å, 3 Zn (1 at 2.67 and 2 at 2.75 Å) and 8 Ag at 2.89 to 2.97 Å [anticuboctahedron]", "Ag2": "4 Ga (2 at 2.82 and 2 at 2.86 Å), 1 Zn at 2.85 Å and 8 Ag at 2.91 to 2.97 Å", "Ag3": "3 Zn (1 at 2.73 and 2 at 2.80 Å), 2 Ga at 2.90 Å and 8 Ag (2 at 2.91, 4 at 2.97 and 2 at 3.00 Å)", "Ag4": "2 Ga at 2.68 and 2.73 Å, 2 Zn at 2.72 Å and 8 Ag (2 at 2.91, 2 at 2.95 and 4 at 2.97 Å) [anticuboctahedron]", "Zn": "9 Ag at 2.67 to 2.85 Å and 2 Zn at 2.91 Å", "Ga": "9 Ag at 2.64 to 2.90 Å and 2 Ga at 2.91 Å"}, "lowest_mixture_of_other_formulas": [{"formula": "Ag3Ga", "space_group": "R3", "share_of_atoms": 0.476, "formation_energy_eV_per_atom": -0.014, "structure_is_by_analogy": true}, {"formula": "Ag6Zn7", "space_group": "R-3m", "share_of_atoms": 0.309, "formation_energy_eV_per_atom": -0.052, "structure_is_from": "Alexandria"}, {"formula": "Ag7Ga2", "space_group": "P-62m", "share_of_atoms": 0.214, "formation_energy_eV_per_atom": -0.014, "structure_is_by_analogy": true}], "energy_above_that_mixture_meV_per_atom": -10}, "structure": {"cell": {"a": 7.651, "b": 2.906, "c": 17.724}, "sites": [["Ag", "4c", 0.057, 0.25, 0.0661], ["Ag", "4c", 0.0643, 0.25, 0.7999], ["Ag", "4c", 0.1046, 0.25, 0.5587], ["Ag", "4c", 0.1057, 0.25, 0.3265], ["Zn", "4c", 0.2482, 0.25, 0.9397], ["Ga", "4c", 0.257, 0.25, 0.1873]], "relaxed_in": "r²SCAN", "before_relaxation": {"source": "a calculated one from the Alexandria database", "space_group": "Pnma", "cell": {"a": 7.649, "b": 2.931, "c": 18.204}, "sites": [["Ag", "4c", 0.0564, 0.25, 0.0655], ["Ag", "4c", 0.0607, 0.25, 0.801], ["Ag", "4c", 0.1052, 0.25, 0.5591], ["Ag", "4c", 0.1085, 0.25, 0.3253], ["Zn", "4c", 0.2508, 0.25, 0.9397], ["Ga", "4c", 0.2589, 0.25, 0.1866]]}}, "notes_on_the_results": {"notes": ["The relaxed crystal is itself among the listed phases, one from Alexandria.", "No lower state came from starting with parallel spins."]}, "run_times": {"relaxation_and_ground_state": ["The learned potential PET-MAD, first guess at the structure, which DFT may not use (24 atoms): 17 s on 4 vCPUs (Intel Xeon).", "r²SCAN single point, 5 runs (24 atoms): from 34 s (96 k-points, light settings) to 83 s (96 k-points, spin-polarised, light settings) on 4 vCPUs (Intel Xeon), summing to 5.1 min.", "r²SCAN relaxation, 2 runs (24 atoms, 5 steps): 2.1 min (112 k-points) and 3.0 min (240 k-points) on 4 vCPUs.", "r²SCAN single point with band energies (24 atoms, 132 k-points, bands at 142 k-points): 2.8 min on 4 vCPUs (Intel Xeon 6975P-C).", "Together these used 53 vCPU-minutes."]}}